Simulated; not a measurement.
{"formula": "RbBiCl14", "space_group": "P1", "property": "effective masses", "method": {"name": "r²SCAN+rVV10 without spin–orbit coupling or phonons, as the bare bands' conductivity masses, averaged over each edge's carriers at 300 K", "program": "The DFT code and BoltzTraP2 26.3.1"}, "notes": ["A carrier's mass is the harmonic mean over directions.", "The distance to the next band is the least at one k-point, among the states within 0.1 eV of the edge.", "A density-of-states mass gives the effective density of states at 300 K, and can lie under the conductivity mass where a band isn't parabolic.", "Spin–orbit coupling on its heavy atoms can change the masses markedly.", "Values are capped at 50 mₑ. A heavier mass is only rough, and the interpolation's noise can make it far too light.", "Coordinates of k are in the reciprocal axes of the conventional cell.", "The remaining notes are on the crystal's structure and ground state.", "The gap of a halide in r²SCAN+rVV10 is typically 25 to 35% too narrow, by our tests."], "caution": "Some of these results are doubtful; see the notes after them.", "values": {"electron_mass_mₑ": 17, "electron_masses_by_direction_mₑ": {"at 6° from a": 9.2, "at 9° from the normal to the ab plane": 19, "at 6° from the normal to the ac plane": "over 50"}, "electron_mass_within_layers_mₑ": 16, "electron_density_of_states_mass_mₑ": 13, "effective_density_of_conduction_states_at_300_K_per_cm3": 1.2e+21, "conduction_bottom_at": "zone-boundary point k = (0.5, 0.5, 0)", "distance_to_the_next_conduction_band_eV": 0.12, "hole_mass_mₑ": 8.0, "hole_masses_by_direction_mₑ": {"at 19° from [11−1]": 4.2, "at 21° from [1−1−1]": 14, "at 12° from [101]": 16}, "hole_mass_within_layers_mₑ": 9.3, "hole_density_of_states_mass_mₑ": 9.1, "effective_density_of_valence_states_at_300_K_per_cm3": 6.8e+20, "valence_top_at": "zone-boundary point k = (0.5, 0.5, 0)", "distance_to_the_next_valence_band_eV": 0.04}, "structure": {"cell": {"a": 8.79, "b": 8.949, "c": 8.636, "alpha": 82.14, "beta": 64.01, "gamma": 50.38}, "sites": [["Rb", "1a", 0, 0, 0], ["Bi", "1a", 1.1018, 0.4382, 0.2612], ["Cl", "1a", 0.0993, 0.2093, 0.6086], ["Cl", "1a", 0.0522, 0.7935, 0.6556], ["Cl", "1a", -0.0881, 0.1827, 0.3931], ["Cl", "1a", 0.2963, 0.0807, 0.1028], ["Cl", "1a", 0.1476, 0.318, 0.7584], ["Cl", "1a", 0.4454, 0.3317, 0.2584], ["Cl", "1a", 0.547, 0.6206, 0.9233], ["Cl", "1a", 0.1993, 0.5037, 0.954], ["Cl", "1a", 0.5628, 0.6967, 0.6889], ["Cl", "1a", 0.7477, 0.9033, -0.1469], ["Cl", "1a", 0.6203, 0.748, 0.3169], ["Cl", "1a", 0.4897, 0.6259, 0.3011], ["Cl", "1a", 0.8541, 0.8323, 0.3529], ["Cl", "1a", 0.6256, 0.2816, 0.6127]], "relaxed_in": "r²SCAN+rVV10", "starting_structure": "a calculated one from the Alexandria database"}, "ground_state": {"method": "r²SCAN+rVV10", "program": "dft", "energy_above_hull_meV_per_atom": 47, "magnetic_order": "none"}, "notes_on_the_results": {"notes": ["Electrons, whose edge lies at the zone-boundary point k = (0.5, 0.5, 0): 9.19 mₑ at 6° from a, 18.7 at 9° from the normal to the ab plane and 67 at 6° from the normal to the ac plane, with a harmonic mean of 16.9. Within the layers the mass runs from 9.21 mₑ at 4° from a to 64 at 13° from the normal to the ac plane, with a harmonic mean of 16.1, or 15.6 with the heavier counted as 50. Their density-of-states mass, with all bands and valleys, is 13.0 mₑ. At the edge's own wavevector, the next band lies 0.21 eV higher. Among the states within 0.1 eV of the edge, that vertical distance falls to about 0.12 eV.", "The remaining notes are on the crystal's structure and ground state.", "The crystal's relaxation moved far from the starting structure."], "on_the_method": {"known_error": "We have no test on bands as narrow as its electrons' and holes', whose masses depend strongly on the functional, and whose real carriers often hop as small polarons."}}, "run_times": {"this_property": ["r²SCAN+rVV10 single point with band energies, 5 runs (16 atoms, 3×3×3 k-mesh): from 9 s (bands at 2 k-points) to 57 s (bands at 320 k-points) on 16 vCPUs, summing to 2.7 min.", "BoltzTraP2, band interpolation and Boltzmann transport (16 atoms, 11 bands, 319 irreducible k-points): 4 s on 4 vCPUs (Intel Xeon).", "Together these used 43 vCPU-minutes."]}}